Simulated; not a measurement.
{"formula": "BaMoO4", "space_group": "I4_1/a", "property": "the band gap in LAK, TASK, mTASK or HLE17, semilocal stand-ins for a hybrid", "method": {"name": "a meta-GGA made for gaps, starting from the crystal as relaxed in r²SCAN", "program": "VASP 6.6.1", "settings": {"functional": "TASK"}, "run_in": "TASK", "in_general": "Each meta-GGA is self-consistent on the ground state's structure and magnetic order, without spin–orbit coupling. In our tests against measured gaps, mean errors for s–p semiconductors and wide-gap insulators were: TASK +0.1 and −0.5 eV, mTASK +0.4 and +0.5, LAK −0.2 and −2.4, HLE17 −0.3 and −1.7, and r²SCAN −0.6 and −2.5. All were low for oxides with empty d shells, and TASK averaged −0.7 in oxides and fluorides. VASP gives the levels, and our own scripts find the band edges. Any check in GPAW calls Libxc through a wrapper of our own for LAK and HLE17, and makes some of its PAW files afresh."}, "structure": {"origin_choice": 2, "cell": {"a": 5.615, "c": 12.761}, "sites": [["Ba", "4a", 0, 0.25, 0.125], ["Mo", "4b", 0, 0.25, 0.625], ["O", "16f", 0.1209, 0.0177, 0.7025]], "relaxed_in": "r²SCAN", "starting_structure": "a measured one from the Crystallography Open Database"}, "values": {"band_gap_in_TASK_in_eV": 4.98, "excess_of_the_least_direct_gap_over_the_band_gap_in_TASK_in_eV": 0}, "notes_on_the_results": {"notes": ["Band gap in TASK, by VASP, on the structure that r²SCAN gave: 4.98 eV, direct, at Γ.", "Band gap in r²SCAN itself, by our DFT code in the ground state: 4.51 eV, direct, at Γ."]}, "run_times": {"this_calculation": ["VASP, TASK ground state and band-edge search (12 atoms, 4×4×4 k-mesh): 3.8 min on 16 vCPUs (Intel Xeon)."]}}